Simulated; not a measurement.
{"formula": "AgO", "space_group": "I4_1/a", "property": "Seebeck coefficient against doping and temperature", "of": {"carriers": "electrons"}, "method": {"name": "Boltzmann equation at a constant relaxation time, on r²SCAN's bands with spin–orbit coupling", "program": "The DFT code and BoltzTraP2 26.3.1", "known_error": "In our tests on 18 doped crystals with gaps under 1 eV in r²SCAN, it missed 76 measured coefficients by 24 μV/K in the median, and nine in ten by under 100."}, "notes": ["BoltzTraP2 interpolated the bands from 399 k-points that symmetry leaves distinct, and misses further points near the edges by about 1 meV.", "The undoped values hang on the gap, and the coefficient above all on the assumption that electrons and holes have the same relaxation time.", "Each mass is that of one parabolic band with as many electrons and the same conductivity or Seebeck coefficient. Those are of the electrons alone, and count the undoped crystal's own among them.", "The values without an axis are for grains of all orientations side by side.", "While one sign of carrier conducts, the coefficient depends on how the relaxation time changes with energy, and not on its length. The second set of values has scattering in proportion to the density of states, which in doped crystals missed measurements by more, nearly always falling short, and sometimes had the wrong sign.", "Doping only moves the Fermi level in the static crystal's bands, which is crude at 10²¹ per cm³. Phonon drag and polarons are left out, and whether the crystal can be so doped or so heated isn't calculated."], "caution": "Some of these results are doubtful; see the notes after them.", "structure": {"origin_choice": 2, "cell": {"a": 6.829, "c": 9.225}, "sites": [["Ag", "8c", 0, 0, 0], ["Ag", "8d", 0, 0, 0.5], ["O", "16f", 0.0836, 0.009, 0.2112]], "relaxed_in": "r²SCAN", "starting_structure": "a measured one from the Crystallography Open Database"}, "values": {"net_doping_per_cm3": [1e+18, 1e+19, 1e+20, 1e+21], "seebeck_coefficient_microvolt_per_K": {"300 K": [-243, -431, -264, -77], "600 K": [-54, -81, -224, -124], "900 K": [-16, -21, -75, -139]}, "seebeck_coefficient_with_scattering_by_density_of_states_microvolt_per_K": {"300 K": [-124, -403, -253, -59], "600 K": [-51, -74, -206, -107], "900 K": [-44, -49, -91, -123]}, "seebeck_coefficient_by_axis_microvolt_per_K": {"a": {"300 K": [137, -366, -274, -84], "600 K": [182, 159, -80, -129], "900 K": [160, 156, 104, -126]}, "c": {"300 K": [-452, -448, -261, -75], "600 K": [-242, -254, -277, -123], "900 K": [-164, -167, -190, -144]}}, "conductivity_over_relaxation_time_1e18_per_ohm_m_s": {"300 K": [0.1, 0.31, 2.9, 27], "600 K": [2.2, 2.2, 3.5, 24], "900 K": [7.2, 7.3, 7.7, 22]}, "conductivity_over_relaxation_time_by_axis_1e18_per_ohm_m_s": {"a": {"300 K": [0.056, 0.098, 0.87, 8.9], "600 K": [1.5, 1.4, 1.4, 8.1], "900 K": [5.0, 4.9, 4.5, 7.8]}, "c": {"300 K": [0.2, 0.75, 7.1, 63], "600 K": [3.7, 3.9, 7.6, 56], "900 K": [12, 12, 14, 50]}}, "undoped_seebeck_coefficient_microvolt_per_K": {"300 K": -134, "600 K": -51, "900 K": -15}, "undoped_seebeck_coefficient_with_scattering_by_density_of_states_microvolt_per_K": {"300 K": -9, "600 K": -48, "900 K": -43}, "undoped_seebeck_coefficient_by_axis_microvolt_per_K": {"a": {"300 K": 248, "600 K": 184, "900 K": 160}, "c": {"300 K": -406, "600 K": -241, "900 K": -164}}, "undoped_conductivity_over_relaxation_time_1e18_per_ohm_m_s": {"300 K": 0.096, "600 K": 2.2, "900 K": 7.2}, "undoped_conductivity_over_relaxation_time_by_axis_1e18_per_ohm_m_s": {"a": {"300 K": 0.06, "600 K": 1.5, "900 K": 5.0}, "c": {"300 K": 0.17, "600 K": 3.6, "900 K": 12}}, "undoped_carriers_of_each_sign_per_cm3": {"300 K": 2e+18, "600 K": 4.8e+19, "900 K": 1.7e+20}, "fermi_level_above_the_conduction_band_bottom_eV": {"300 K": [-0.12, -0.08, -0.02, 0.08], "600 K": [-0.13, -0.12, -0.08, 0.07], "900 K": [-0.13, -0.13, -0.1, 0.04]}, "conductivity_mass_in_electron_masses": {"300 K": [0.95, 0.95, 0.96, 1.0], "600 K": [1.1, 1.1, 1.1, 1.2], "900 K": [1.2, 1.2, 1.2, 1.3]}, "seebeck_mass_in_electron_masses": {"300 K": [3.7, 3.6, 3.5, 2.7], "600 K": [2.8, 2.8, 2.8, 2.4], "900 K": [2.4, 2.4, 2.3, 2.1]}, "highest_power_factor_over_relaxation_time_1e10_W_per_m_K2_s": {"300 K": 25, "600 K": 41, "900 K": 42}, "doping_at_that_power_factor_per_cm3": {"300 K": 3e+20, "600 K": 6e+20, "900 K": 1e+21}, "seebeck_coefficient_at_that_power_factor_microvolt_per_K": {"300 K": -172, "600 K": -166, "900 K": -139}, "gap_of_these_bands_eV": 0.23}, "ground_state": {"method": "r²SCAN", "program": "dft", "energy_above_hull_meV_per_atom": 0, "magnetic_order": "none"}, "notes_on_the_results": {"notes": ["The undoped crystal's own electrons and holes change the coefficient by 10 μV/K or more up to 10¹⁹ per cm³ at 300 K, up to 10²⁰ at 600 K and up to 10²¹ at 900 K, and the second set's often at heavier doping and lower temperature too. Those values hang on the gap, and on giving electrons and holes the same relaxation time. r²SCAN usually makes a gap too narrow. HSE06 gives these bands a gap of 0.89 eV.", "The bands have a gap of 0.23 eV, against a gap of 0.24 eV without spin–orbit coupling.", "Within 0.3 eV of their bottom, the conduction bands have minima at a point near k = (0.04, 0.23, 0.62) (2 valleys). Here k is in the reciprocal axes of the conventional cell. Valleys with a barrier of under 15 meV between them count as one.", "The highest power factor is sought among the dopings of 10¹⁷ to 10²¹ per cm³ that give the coefficient the carriers' own sign, and leave the Fermi level within 0.5 eV of the gap. At 900 K it is still rising at one of those limits.", "The remaining notes are on the crystal's structure and ground state.", "In r²SCAN, a gap as narrow as this crystal's is often half the real one, or less."]}, "run_times": {"this_property": ["r²SCAN+SOC single point with band energies, 4 runs (16 atoms, 108 k-points): from 20 s (bands at 32 k-points) to 57 s (bands at 182 k-points) on 16 vCPUs (AMD EPYC), summing to 2.6 min.", "BoltzTraP2, band interpolation and Boltzmann transport (16 atoms, 10 bands, 399 irreducible k-points): 6 s on 4 vCPUs (Intel Xeon).", "BoltzTraP2, band interpolation and search for valleys (16 atoms, 10 bands, 399 irreducible k-points): 3 s on 4 vCPUs (Intel Xeon).", "Together these used 43 vCPU-minutes."]}}